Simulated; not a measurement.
{"formula": "GeTeCl", "space_group": "P-1", "property": "electric field gradients and quadrupole couplings", "method": {"name": "r²SCAN+rVV10", "program": "dft", "known_error": "In our tests on 74 crystals, 83 quadrupole couplings of various elements lay typically 10% from the measured ones, and within 25% four times in five, though small ones can be far off."}, "notes": ["The gradients are for atoms at rest. Vzz is the tensor's principal value of largest size. A coupling is the size of eQVzz/h, for the isotope's tabulated quadrupole moment Q (Stone, IAEA, INDC(NDS)-0833, 2021).", "Spin–orbit coupling is left out, which can move the gradients at and beside Te. In our tests it moved some heavy elements' by next to nothing, and Bi's in Bi₂Se₃ by over half."], "caution": "The crystal's structure or ground state is in some doubt; see the notes after the results.", "structure": {"cell": {"a": 5.351, "b": 5.762, "c": 6.438, "alpha": 103.23, "beta": 108.73, "gamma": 104.73}, "sites": [["Ge", "2i", 0.1039, 0.0308, 0.3261], ["Te", "2i", 0.4085, 0.1976, 0.0612], ["Cl", "2i", 0.1994, 0.6642, 0.3085]], "relaxed_in": "r²SCAN+rVV10", "starting_structure": "a calculated one from the Alexandria database"}, "values": {"sites": {"Ge": {"Vzz_1e21_V_per_m2": -5.96, "asymmetry": 0.69, "isotope": "73Ge", "quadrupole_coupling_size_MHz": 28.3, "highest_NQR_line_MHz": 4.52}, "Te": {"Vzz_1e21_V_per_m2": 53.9, "asymmetry": 0.08}, "Cl": {"Vzz_1e21_V_per_m2": 17.4, "asymmetry": 0.11, "Vzz_axis": "towards a neighbouring Ge", "isotope": "35Cl", "quadrupole_coupling_size_MHz": 34.3, "highest_NQR_line_MHz": 17.2}}}, "ground_state": {"method": "r²SCAN+rVV10", "program": "dft", "energy_above_hull_meV_per_atom": 60, "magnetic_order": "none"}, "notes_on_the_results": {"notes": ["By Löwdin's projections, Cl's p orbital along the axis of Vzz holds 1.58 electrons, and the two across it 1.91 each on average. These counts move charge from anions to cations, so they compare only between sites with like neighbours, and to about 0.03 electron. In our tests such counts followed large changes of a gradient, but not always those of about 10%.", "The remaining notes are on the crystal's structure and ground state.", "In r²SCAN+rVV10, a gap as narrow as this crystal's is often half the real one, or less."]}, "run_times": {"this_property": ["r²SCAN+rVV10 single point with electric field gradients (6 atoms, 245 k-points): 9 s on 16 vCPUs (Intel Xeon).", "r²SCAN+rVV10 single point (6 atoms, 245 k-points): 15 s on 16 vCPUs (Intel Xeon).", "Together these used 6.4 vCPU-minutes."]}}